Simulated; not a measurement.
{"material": "amorphous Zr₀.₉Ti₀.₁O₂ on monolayer MoSe₂", "family": "amorphous insulators on monolayer channels", "design": {"channel": "MoSe2", "host": "Zr", "guest": "Ti", "share": 0.1, "nitrogen": 0}, "what": "one periodic stack of amorphous Zr₀.₉Ti₀.₁O₂ and monolayer MoSe₂, with two interfaces", "formula": "Mo12Ti4Zr36H8O84Se24", "method": "A stack is periodic, with one perfect trigonal prismatic sheet of 12 formula units between the two faces of a film of the insulator. The film was melted and quenched alone by the learned potential PET-MAD, with every mass set to 25 u, and four hydrogens on each face, which extra anions balance (two H₂O in an oxide). Restraints kept it within 21 Å, the anions apart, and each hydrogen on an anion near its face. That potential, with D3's dispersion, laid the sheet on the film and set the stack's height. Then r²SCAN+rVV10 relaxed its atoms for up to about eight steps at Γ, and r²SCAN at one other k-point lined up the sheet and the film's middle by the potentials at their atoms. The insulator's edges are medians over 6 cells of the glass alone, which PET-MAD quenched and r²SCAN relaxed. They are from PBE0 with 1/ε∞ of exact exchange, in one snapshot of PET-MAD's zero-point and 300 K vibrations. The sheet is cut from the 2H crystal, as r²SCAN+rVV10 relaxes that. Its edges are the free sheet's in HSE06, each moved as spin–orbit coupling moves r²SCAN's. The code is our DFT code, but for the crystal, the spin–orbit shifts and the glass's ε∞, which are VASP's.", "check_against_measurements": {"summary": "This method failed its check, against 20 barriers for holes by photoemission on MoS₂ and WS₂ of one or more layers. A change of insulator was 1.31 eV off (root mean square), where 0.5 was allowed and predicting no change gives 1.28. The values were 1.0 eV off, and the worst, one each of TiO₂ and ZnO, 2.5 eV. Three changes of channel on silica were 0.95 eV off, against 0.57. Six conduction edges by internal photoemission were from 0.4 eV too low to 1.4 eV too high. These figures are from before hydrogen was tethered to the anions in the melt. The channel's gap, which the barrier for electrons subtracts, is unchecked, as are the density, the permittivity and the bonds.", "properties": {}}, "caveats": ["The barriers rest on the dipoles of the film's faces, which the potential and the assumed amount of hydrogen set, and the standard errors leave that out. The potential feels no long-range field, and nothing keeps a film unpolarised. So a stack's barriers are for the film's middle, between faces whose own can differ by 2 eV. An insulator that is grown on a sheet may meet it quite differently, and its screening of the sheet's gap isn't included.", "A stack has a gap if r²SCAN gives it over 0.3 eV at its one k-point. The others are averaged in, and the mean is unsound if they are the majority.", "By our own rule, a cell is partly crystallised if its cations' strongest Bragg peak is over half a perfect crystal's. Glassy ones have 0.15 to 0.4 of it, and some lie between.", "The hybrid's gaps of these glasses can miss those of real films by about 2 eV either way. Silica's is 9.9 eV against a measured 8.9 (Afanas'ev and Stesmans, 2000).", "The quick quench leaves defects in some films, such as molecules of water, or silicon with under four anions."], "this_stack": {"electron_barrier_ev": 1.509, "hole_barrier_ev": 2.22, "r2scan_gap_at_one_k_point_ev": 2.002}, "mean_of_all_stacks": {"electron_barrier_ev": 1.371, "hole_barrier_ev": 2.355, "percent_with_a_gap": 100.0}, "partly_crystallised": false, "strongest_bragg_peak_of_the_cations": 0.454, "closest_pair_across_without_hydrogen": {"atoms": "Se–O", "angstrom": 3.02}, "hydrogens_on_no_anion": 0, "oxygens_with_two_or_more_hydrogens": 0, "quench_ps": 13.8, "structure_from_learned_potential": {"lattice_angstrom": [[11.46, 0.0, 0.0], [-5.73, 9.924, 0.0], [0.0, 0.0, 23.378]], "sites_fractional": [["Mo", 0.1879, 0.6808, 0.063], ["Se", 0.8554, 0.3479, 0.9916], ["Se", 0.854, 0.3463, 0.1334], ["Mo", 0.355, 0.0137, 0.0615], ["Se", 0.0211, 0.6814, 0.9923], ["Se", 0.0214, 0.6806, 0.1342], ["Mo", 0.1878, 0.1797, 0.0607], ["Se", 0.8555, 0.8479, 0.992], ["Se", 0.854, 0.8476, 0.1334], ["Mo", 0.3574, 0.5157, 0.061], ["Se", 0.0199, 0.1801, 0.991], ["Se", 0.0231, 0.1804, 0.1329], ["Mo", 0.5213, 0.8469, 0.0618], ["Se", 0.187, 0.5121, 0.9931], ["Se", 0.1902, 0.5136, 0.1329], ["Mo", 0.5245, 0.3476, 0.0596], ["Se", 0.1866, 0.0117, 0.9907], ["Se", 0.1902, 0.0162, 0.1328], ["Mo", 0.6883, 0.6809, 0.0619], ["Se", 0.3553, 0.3473, 0.9896], ["Se", 0.3581, 0.348, 0.1281], ["Mo", 0.8549, 0.014, 0.0626], ["Se", 0.523, 0.6817, 0.9904], ["Se", 0.5217, 0.6811, 0.1327], ["Mo", 0.6882, 0.1807, 0.0617], ["Se", 0.3536, 0.8457, 0.9914], ["Se", 0.3559, 0.848, 0.1328], ["Mo", 0.855, 0.514, 0.0626], ["Se", 0.5219, 0.1785, 0.9898], ["Se", 0.5218, 0.1814, 0.1317], ["Mo", 0.0214, 0.8475, 0.063], ["Se", 0.6916, 0.5165, 0.9901], ["Se", 0.6867, 0.5132, 0.1322], ["Mo", 0.0204, 0.346, 0.0629], ["Se", 0.6885, 0.0136, 0.9912], ["Se", 0.6873, 0.0139, 0.1326], ["O", 0.0151, 0.4655, 0.6445], ["O", 0.5863, 0.4143, 0.5519], ["O", 0.6585, 0.9227, 0.683], ["O", 0.1327, 0.4939, 0.2769], ["O", 0.7306, 0.0457, 0.4708], ["O", 0.0171, 0.7241, 0.3174], ["Zr", 0.7536, 0.2223, 0.532], ["Zr", 0.7456, 0.7211, 0.8096], ["Zr", 0.2597, 0.444, 0.3115], ["Zr", 0.6723, 0.1275, 0.6772], ["Zr", 0.2363, 0.5718, 0.4361], ["O", 0.1129, 0.262, 0.6187], ["O", 0.6991, 0.0616, 0.5907], ["Ti", 0.4896, 0.2795, 0.4965], ["O", 0.3903, 0.1669, 0.565], ["O", 0.4455, 0.1976, 0.7809], ["Zr", 0.0695, 0.8494, 0.3926], ["O", 0.3814, 0.0971, 0.28], ["O", 0.1303, 0.5125, 0.7412], ["O", 0.1005, 0.1107, 0.5056], ["O", 0.7116, 0.2864, 0.612], ["Zr", 0.2441, 0.1457, 0.2929], ["O", 0.8938, 0.6791, 0.4713], ["Zr", 0.98, 0.8418, 0.5375], ["Zr", 0.3691, 0.9861, 0.7749], ["Zr", 0.6236, 0.372, 0.757], ["O", 0.0745, 0.5773, 0.3954], ["Zr", 0.5761, 0.743, 0.3059], ["Zr", 0.2779, 0.2154, 0.7356], ["O", 0.3964, 0.399, 0.6109], ["O", 0.6848, 0.4532, 0.2772], ["O", 0.9957, 0.1387, 0.4184], ["O", 0.4354, 0.5707, 0.2749], ["Zr", 0.3594, 0.9709, 0.4623], ["O", 0.1249, 0.5908, 0.5027], ["O", 0.35, 0.1401, 0.4451], ["Ti", 0.9236, 0.0929, 0.4901], ["O", 0.8161, 0.3073, 0.442], ["O", 0.2874, 0.155, 0.6591], ["Ti", 0.6992, 0.1527, 0.4009], ["O", 0.291, 0.818, 0.2705], ["O", 0.622, 0.7944, 0.3889], ["O", 0.1323, 0.9678, 0.589], ["O", 0.8006, 0.5217, 0.3852], ["O", 0.4769, 0.3795, 0.7102], ["O", 0.3664, 0.7746, 0.4633], ["O", 0.8531, 0.0556, 0.2545], ["O", 0.6248, 0.6498, 0.4823], ["Zr", 0.4303, 0.9652, 0.3174], ["O", 0.5679, 0.1642, 0.4912], ["O", 0.1945, 0.7441, 0.6121], ["O", 0.5201, 0.9823, 0.407], ["O", 0.1285, 0.7249, 0.7772], ["O", 0.134, 0.0424, 0.371], ["O", 0.4038, 0.6718, 0.7364], ["Zr", 0.484, 0.5493, 0.5484], ["O", 0.1129, 0.236, 0.3151], ["O", 0.2495, 0.9333, 0.8544], ["Zr", 0.7974, 0.6978, 0.6712], ["O", 0.8642, 0.7895, 0.3811], ["O", 0.3689, 0.9171, 0.5467], ["O", 0.3224, 0.523, 0.8479], ["Ti", 0.723, 0.6276, 0.4281], ["O", 0.1928, 0.0177, 0.767], ["O", 0.5862, 0.4116, 0.4406], ["O", 0.8803, 0.6834, 0.5886], ["Zr", 0.5172, 0.3067, 0.6283], ["O", 0.8575, 0.4372, 0.5342], ["O", 0.1509, 0.6363, 0.8771], ["Zr", 0.884, 0.0059, 0.7193], ["O", 0.2654, 0.8835, 0.3786], ["O", 0.7447, 0.7604, 0.2705], ["Zr", 0.2489, 0.6304, 0.8075], ["O", 0.5773, 0.7274, 0.8383], ["Zr", 0.0631, 0.8442, 0.8061], ["O", 0.726, 0.2925, 0.7292], ["Zr", 0.5621, 0.8473, 0.7655], ["O", 0.5383, 0.7903, 0.5427], ["O", 0.2286, 0.4014, 0.4039], ["O", 0.9051, 0.8176, 0.7463], ["O", 0.6264, 0.5778, 0.3552], ["O", 0.0453, 0.9933, 0.2702], ["O", 0.699, 0.4805, 0.6654], ["O", 0.3166, 0.6414, 0.3552], ["O", 0.8462, 0.9163, 0.5303], ["O", 0.2993, 0.3195, 0.2467], ["O", 0.603, 0.2077, 0.3534], ["O", 0.3343, 0.5548, 0.5069], ["Zr", 0.4424, 0.5527, 0.6832], ["O", 0.2881, 0.8842, 0.6997], ["Zr", 0.3036, 0.9709, 0.6194], ["Zr", 0.8613, 0.4888, 0.617], ["O", 0.6398, 0.6695, 0.7272], ["O", 0.6206, 0.6679, 0.6171], ["Zr", 0.5726, 0.366, 0.357], ["O", 0.489, 0.114, 0.6558], ["O", 0.706, 0.5297, 0.8085], ["O", 0.8741, 0.1743, 0.6937], ["O", 0.1382, 0.8812, 0.4747], ["O", 0.3976, 0.8324, 0.812], ["O", 0.9372, 0.23, 0.5277], ["O", 0.3631, 0.6121, 0.617], ["O", 0.911, 0.7923, 0.8585], ["O", 0.9474, 0.6422, 0.6853], ["Zr", 0.9229, 0.5138, 0.4538], ["Zr", 0.2145, 0.2203, 0.4293], ["Zr", 0.9431, 0.0743, 0.3295], ["O", 0.3662, 0.2922, 0.3547], ["O", 0.7959, 0.1189, 0.3542], ["Zr", 0.5733, 0.853, 0.4564], ["Zr", 0.3021, 0.7015, 0.5538], ["O", 0.5548, 0.9034, 0.2889], ["O", 0.7653, 0.9266, 0.7872], ["Zr", 0.6962, 0.8832, 0.5983], ["Zr", 0.813, 0.6562, 0.3101], ["Zr", 0.1638, 0.6612, 0.3135], ["O", 0.0705, 0.158, 0.737], ["Zr", 0.126, 0.6623, 0.692], ["O", 0.5615, 0.0261, 0.7517], ["O", 0.8618, 0.8966, 0.6455], ["Zr", 0.0725, 0.3342, 0.6879], ["O", 0.3395, 0.3257, 0.5019], ["Zr", 0.2217, 0.2017, 0.5768], ["O", 0.2677, 0.3914, 0.716], ["H", 0.3892, 0.3806, 0.2331], ["H", 0.7657, 0.0486, 0.256], ["H", 0.9979, 0.975, 0.2342], ["H", 0.7101, 0.4002, 0.2537], ["H", 0.2967, 0.4849, 0.8856], ["H", 0.4909, 0.6454, 0.8471], ["H", 0.2578, 0.8668, 0.877], ["H", 0.1623, 0.6086, 0.9145]]}, "structure_after_r2scan": {"lattice_angstrom": [[11.46, 0.0, 0.0], [-5.73, 9.924, 0.0], [0.0, 0.0, 23.378]], "sites_fractional": [["Mo", 0.241, 0.7448, 0.0671], ["Se", 0.9085, 0.4109, 0.9953], ["Se", 0.9071, 0.411, 0.1374], ["Mo", 0.4076, 0.0778, 0.0662], ["Se", 0.0756, 0.7454, 0.995], ["Se", 0.0738, 0.7443, 0.1379], ["Mo", 0.2407, 0.2446, 0.0663], ["Se", 0.9079, 0.9113, 0.9948], ["Se", 0.9063, 0.9104, 0.1362], ["Mo", 0.4092, 0.5793, 0.0662], ["Se", 0.0746, 0.2449, 0.9951], ["Se", 0.0735, 0.2432, 0.1379], ["Mo", 0.5742, 0.911, 0.066], ["Se", 0.2416, 0.5779, 0.9968], ["Se", 0.2421, 0.5778, 0.1382], ["Mo", 0.5767, 0.4113, 0.0649], ["Se", 0.2408, 0.0781, 0.9952], ["Se", 0.2407, 0.078, 0.1375], ["Mo", 0.7404, 0.744, 0.0656], ["Se", 0.408, 0.4114, 0.9947], ["Se", 0.412, 0.4134, 0.135], ["Mo", 0.9075, 0.0781, 0.0659], ["Se", 0.5745, 0.7449, 0.9945], ["Se", 0.5746, 0.7451, 0.1375], ["Mo", 0.7408, 0.244, 0.0658], ["Se", 0.4067, 0.9106, 0.9952], ["Se", 0.4085, 0.9119, 0.1378], ["Mo", 0.9089, 0.5786, 0.0657], ["Se", 0.5742, 0.243, 0.9943], ["Se", 0.5749, 0.2448, 0.1369], ["Mo", 0.0744, 0.9109, 0.0661], ["Se", 0.7429, 0.5788, 0.994], ["Se", 0.7422, 0.578, 0.1365], ["Mo", 0.0745, 0.4104, 0.067], ["Se", 0.7408, 0.0773, 0.9946], ["Se", 0.7407, 0.0779, 0.137], ["O", 0.0078, 0.4578, 0.6436], ["O", 0.572, 0.4034, 0.5471], ["O", 0.6487, 0.9161, 0.6828], ["O", 0.1003, 0.4565, 0.2832], ["O", 0.7133, 0.027, 0.4695], ["O", 0.996, 0.6932, 0.314], ["Zr", 0.7403, 0.2105, 0.529], ["Zr", 0.7305, 0.7063, 0.808], ["Zr", 0.2295, 0.4079, 0.3158], ["Zr", 0.6641, 0.1197, 0.6765], ["Zr", 0.2147, 0.5431, 0.4428], ["O", 0.1066, 0.2523, 0.6178], ["O", 0.6941, 0.0567, 0.5902], ["Ti", 0.4715, 0.2594, 0.4943], ["O", 0.384, 0.1568, 0.566], ["O", 0.4233, 0.1762, 0.7875], ["Zr", 0.0484, 0.8161, 0.3912], ["O", 0.3617, 0.0689, 0.2812], ["O", 0.1234, 0.5016, 0.7403], ["O", 0.0806, 0.0867, 0.5077], ["O", 0.709, 0.2815, 0.6088], ["Zr", 0.2228, 0.1179, 0.2916], ["O", 0.8847, 0.6967, 0.4564], ["Zr", 0.9795, 0.8437, 0.5327], ["Zr", 0.3506, 0.966, 0.7779], ["Zr", 0.5994, 0.3443, 0.7674], ["O", 0.0533, 0.5735, 0.4034], ["Zr", 0.5597, 0.7106, 0.3001], ["Zr", 0.2651, 0.1991, 0.7355], ["O", 0.3945, 0.3882, 0.6124], ["O", 0.6638, 0.4248, 0.2741], ["O", 0.9697, 0.0925, 0.4194], ["O", 0.4028, 0.5432, 0.2763], ["Zr", 0.3452, 0.9489, 0.4605], ["O", 0.1309, 0.5742, 0.5131], ["O", 0.3333, 0.1177, 0.444], ["Ti", 0.9035, 0.0743, 0.491], ["O", 0.7984, 0.293, 0.4362], ["O", 0.2759, 0.1385, 0.6601], ["Ti", 0.6827, 0.1314, 0.3969], ["O", 0.2683, 0.7804, 0.2696], ["O", 0.6302, 0.7775, 0.3866], ["O", 0.1277, 0.9588, 0.5881], ["O", 0.7752, 0.5197, 0.3793], ["O", 0.4771, 0.3618, 0.7112], ["O", 0.3547, 0.7564, 0.4616], ["O", 0.8179, 0.9963, 0.2603], ["O", 0.6185, 0.6533, 0.4777], ["Zr", 0.4056, 0.9315, 0.3152], ["O", 0.5546, 0.148, 0.4894], ["O", 0.2018, 0.738, 0.6148], ["O", 0.5058, 0.9608, 0.4035], ["O", 0.1197, 0.7146, 0.777], ["O", 0.1207, 0.0126, 0.3705], ["O", 0.3953, 0.6626, 0.7341], ["Zr", 0.4853, 0.5359, 0.5483], ["O", 0.0891, 0.1974, 0.3203], ["O", 0.2302, 0.9127, 0.8574], ["Zr", 0.7923, 0.6903, 0.6674], ["O", 0.8577, 0.7972, 0.3628], ["O", 0.3582, 0.9065, 0.5442], ["O", 0.3138, 0.5103, 0.8476], ["Ti", 0.7104, 0.6594, 0.4147], ["O", 0.1759, 0.0031, 0.7698], ["O", 0.5629, 0.3847, 0.4375], ["O", 0.883, 0.6832, 0.5814], ["Zr", 0.5194, 0.3, 0.6276], ["O", 0.8399, 0.4314, 0.527], ["O", 0.1162, 0.5893, 0.8744], ["Zr", 0.8743, 0.9973, 0.7195], ["O", 0.2458, 0.8519, 0.3765], ["O", 0.7139, 0.7156, 0.2567], ["Zr", 0.2353, 0.6137, 0.808], ["O", 0.5632, 0.7149, 0.836], ["Zr", 0.0466, 0.829, 0.8067], ["O", 0.7047, 0.2862, 0.7255], ["Zr", 0.5499, 0.8376, 0.7647], ["O", 0.532, 0.7906, 0.5417], ["O", 0.1942, 0.3666, 0.4088], ["O", 0.8926, 0.8022, 0.746], ["O", 0.6065, 0.5651, 0.3475], ["O", 0.0286, 0.9642, 0.2681], ["O", 0.6971, 0.4836, 0.6523], ["O", 0.2856, 0.6041, 0.3601], ["O", 0.83, 0.9037, 0.531], ["O", 0.2686, 0.2901, 0.2462], ["O", 0.5924, 0.1967, 0.3516], ["O", 0.3454, 0.5479, 0.5022], ["Zr", 0.4361, 0.5388, 0.683], ["O", 0.2768, 0.8788, 0.701], ["Zr", 0.298, 0.9617, 0.6189], ["Zr", 0.8595, 0.4868, 0.6106], ["O", 0.6318, 0.6548, 0.724], ["O", 0.6203, 0.6643, 0.6128], ["Zr", 0.5502, 0.3467, 0.3554], ["O", 0.4843, 0.1039, 0.653], ["O", 0.6826, 0.5134, 0.8118], ["O", 0.8659, 0.1684, 0.6952], ["O", 0.1309, 0.8651, 0.473], ["O", 0.3832, 0.8153, 0.8135], ["O", 0.9244, 0.2228, 0.5223], ["O", 0.3643, 0.598, 0.6152], ["O", 0.8926, 0.7768, 0.8583], ["O", 0.9437, 0.6393, 0.6799], ["Zr", 0.8784, 0.4944, 0.4449], ["Zr", 0.1917, 0.1889, 0.4287], ["Zr", 0.9186, 0.025, 0.3331], ["O", 0.3443, 0.2726, 0.3534], ["O", 0.7818, 0.0935, 0.354], ["Zr", 0.5591, 0.8286, 0.4549], ["Zr", 0.3042, 0.6929, 0.5544], ["O", 0.5329, 0.8702, 0.2905], ["O", 0.7527, 0.914, 0.786], ["Zr", 0.6872, 0.8757, 0.5982], ["Zr", 0.7956, 0.6293, 0.2995], ["Zr", 0.1424, 0.631, 0.3167], ["O", 0.0616, 0.1488, 0.7362], ["Zr", 0.119, 0.6536, 0.6914], ["O", 0.5465, 0.0152, 0.7524], ["O", 0.854, 0.892, 0.6458], ["Zr", 0.0654, 0.3254, 0.6863], ["O", 0.3181, 0.2993, 0.5013], ["Zr", 0.2136, 0.1867, 0.5769], ["O", 0.2635, 0.3796, 0.716], ["H", 0.3566, 0.3564, 0.2317], ["H", 0.7416, 0.0101, 0.2613], ["H", 0.981, 0.9535, 0.2324], ["H", 0.6856, 0.3627, 0.2557], ["H", 0.29, 0.4664, 0.8843], ["H", 0.4778, 0.6327, 0.846], ["H", 0.2398, 0.849, 0.8812], ["H", 0.1126, 0.5457, 0.9099]]}, "definitions": "The barrier for holes is the channel's valence edge less the insulator's, and that for electrons is the insulator's conduction edge less the channel's. By our own rule, the glass's valence edge passes over one filled level for every 20 anions, which in oxides usually puts it 0.2 to 0.7 eV under the highest, and with nitrogen can put it further. Its conduction edge passes over up to as many empty levels that are spread over fewer than ten atoms.", "run_times": ["r²SCAN and HSE06 on the channel in our DFT code, 2 runs (3 to 12 atoms): 10 to 58 s each on 16 vCPUs (AMD EPYC).", "melt, quench and vibrations of the glass with PET-MAD, 6 runs (99 atoms): 1,673 to 2,534 s each on 4 vCPUs (AMD EPYC, Intel Xeon).", "r²SCAN relaxation of the glass in our DFT code, 6 runs (99 atoms): 88 to 442 s each on 16 vCPUs (AMD EPYC, Intel Xeon).", "levels of the glass in our DFT code, once with HSE06 and twice with dielectric-dependent PBE0, 6 runs (99 atoms): 208 to 513 s each on 16 vCPUs (AMD EPYC, Intel Xeon).", "melt and quench of the film with PET-MAD, 16 runs (132 atoms): 1,542 to 2,679 s each on 4 vCPUs (AMD EPYC).", "relaxation of the sheet on the film with PET-MAD and D3, 16 runs (168 atoms): 608 to 863 s each on 4 vCPUs (AMD EPYC).", "r²SCAN+rVV10 relaxation of the stack in our DFT code, 16 runs (168 atoms): 90 to 227 s each on 16 vCPUs (AMD EPYC, Intel Xeon)."]}